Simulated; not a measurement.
{"what": "Modifying a surface, as before an etch: added O, on bare Cu(110)", "coverage": "4 O atoms in the cell, which is 5.6 per nm², or 1/2 for each (1×1) cell of the unreconstructed face", "series": "The coverage changes, through 1, 2, 4, 6, 8, 12 and 16 in the cell.", "method": "Plane-wave PAW DFT in our DFT code, with a smooth cutoff centred on 570 eV, a Γ-centred 3×5 mesh, a dipole correction, and Gaussian smearing of 0.2 eV, extrapolated to zero. Slabs and gases were relaxed in r²SCAN+rVV10. RPBE and rev-vdW-DF2 are single points on the r²SCAN+rVV10 structures and lattice, and of those only rev-vdW-DF2 has dispersion. The cell keeps the untreated lattice, so a modified layer can be strained. Energies have no zero-point, thermal or spin–orbit terms, and none is a barrier. Each slab's energy had a search for lower electronic states, spin-polarised ones included. Each gas is the lowest of a few shapes, in each functional's own lowest spin, which needn't be the measured ground state.", "starting_surface": "Cu₆₄, over 71.7 Å². The slab was cut from the bulk crystal, with 8 atomic layers. The lowest 3 are held at the bulk's places.", "search": "Basin hopping with short anneals, on the learned potentials PET-MAD-XS and PET-MAD-S (1.6), which have no spin, tried 5,767 structures, with the added atoms on the surface, in its bonds and beneath it. From the lowest, 200 more were tried on another learned potential. The lowest structures at a lower coverage (repeated at other sites) and with other added elements were also tried here, first on a learned potential. The surface's own atoms could move, but none was added or lost. A structure didn't count if a molecule had come off, if two like added atoms had bonded, if one lay among the held atoms, or if it stood over 6 Å above the starting top. DFT calculated 20 of them and relaxed 2, with PET-MAD-S choosing the optimiser's steps. DFT ranked them without spin, apart from the few that had a search for lower states, and then tried 16 of the others again with spin. The lowest in this cell needn't be the real surface's form, nor one that it can reach.", "known_errors": "This kind's check against measurements passed for structures, and missed for energies and levels. In r²SCAN+rVV10, 25 bond lengths of adatoms on metals, Si and Ge were off by a mean 1.3% (0.03 Å), and the commonest site was right in all 30 layers, though for I on Ni(100) the lowest structure was a rebuilt one, and not the measured overlayer. It overbound H, O, Cl and I on metals by a mean 12% of the bond to the free atom (0.41 eV in 14 cases, against a mark of 8%), and by 28% in the four with a halogen. On those 14, rev-vdW-DF2 erred by 12% and RPBE by 5%. They take the lowest calculated coverage, which can be below the measured one. In r²SCAN+rVV10, eight changes of a work function, ionisation energy or electron affinity were off by a mean 38% (0.51 eV, against a mark of 25%), and 11 of 12 measured signs were right. The largest error was 87% (2.6 eV), for O on diamond, where the search found a rebuilt layer that the real surface needn't have. Against nine measured enthalpies of reactions among main-group gases, the bare electronic energies were off by a mean 2% (0.16 eV) in r²SCAN+rVV10, 8% in RPBE, 5% in rev-vdW-DF2 and 2% in HSE06. Against four of tungsten's fluorides, which also lack spin–orbit coupling, r²SCAN+rVV10 overbound by a mean 7% (0.9 eV). Removal energies haven't been checked against measurements, and aren't etch rates. They can jump by several eV between coverages, with how well the hole heals. Of about 1,600 whose remaining atoms another calculation also reached, a fifth were over 10% lower with the rest in its lowest known form. RPBE's removal energies can be far below the others'. In one test each on Si, TiN and HfO₂, relaxing the slabs in RPBE at its own volume raised them by 1, 5 and 19% (up to 0.65 eV), which closed under a fifth of that difference. A second search, twice as hard and from another seed, ended over 0.05 eV a cell above or below the first in 3 of 78 plain overlayers, and in 33 of 76 rebuilt layers. Those 33 differed by a median 3% of the mean reaction energy (0.04 eV), and four by over 10%. On the same structures and one k-point, VASP differed from our DFT code by a mean 0.7% in both 173 reaction energies (0.01 eV) and 100 removal energies (0.03 eV). Lower structures can still have been missed. A rebuilt layer's shift of levels depends on the structure that its search ended in, which all the methods share. In 76 such layers a second search moved it by a mean 22% (0.24 eV) in r²SCAN+rVV10, and by up to 2 eV, with a change of sign. It moved 78 plain overlayers' shifts by a mean 4%, and seven of those by 0.05 to 0.5 eV.", "lowest_structure_in_r²SCAN+rVV10": "Back bonds broken in the cell: 12. Added atoms that lie beneath a neighbour: 0. Atoms other than H, N, O, S and halogens that lie over 1.2 Å from the starting places that they best match: 2 Cu (up to 4.2 Å). New bonds among the surface's own atoms: 8 Cu–Cu.", "reaction_energies_eV (negative is downhill)": [{"reaction": "1/2 O₂(g) → O(surface)", "mean_from_the_starting_surface": {"r²SCAN+rVV10": -2.2, "RPBE": -1.51, "rev-vdW-DF2": -1.96}, "methods_on_its_sign": "they agree", "mean_from_2_to_4_in_the_cell": {"r²SCAN+rVV10": -2.36, "RPBE": -1.6, "rev-vdW-DF2": -2.09}}, {"reaction": "O(g) → O(surface)", "mean_from_the_starting_surface": {"r²SCAN+rVV10": -5.03, "RPBE": -4.4, "rev-vdW-DF2": -5.04}, "methods_on_its_sign": "they agree"}, {"reaction": "H₂O(g) → O(surface) + H₂(g)", "mean_from_the_starting_surface": {"r²SCAN+rVV10": 0.29, "RPBE": 0.85, "rev-vdW-DF2": 0.47}, "methods_on_its_sign": "they agree"}], "taking_off_an_atom": {"about": "The energy to take one atom of the surface into the gas, alone or with ligands from within 5 Å. PET-MAD-S ranked up to 12 unlike atoms that have enough within that reach, mostly with only their own and the nearest others, and DFT relaxed what the easiest of those left behind. That had no further search, so each value is an upper bound on its reaction's energy in this cell. A lone atom was taken from a modified site. Bonds and moves are net changes, since a like atom can drop into the hole. Only these products were tried.", "from_this_surface": [{"leaves_as": "Cu(g)", "its_unpaired_electrons_in_r²SCAN+rVV10": 1, "energy_eV": {"r²SCAN+rVV10": 4.36, "RPBE": 2.89, "rev-vdW-DF2": 3.68}, "methods_on_the_sign": "they agree", "bonds_cut": {"Cu–Cu": 9, "Cu–O": 1}, "atoms_tried": 6, "largest_move_of_the_rest_Å": 0.48}, {"leaves_as": "CuO(g)", "its_unpaired_electrons_in_r²SCAN+rVV10": 1, "energy_eV": {"r²SCAN+rVV10": 6.41, "RPBE": 4.56, "rev-vdW-DF2": 5.67}, "methods_on_the_sign": "they agree", "bonds_cut": {"Cu–Cu": 6, "Cu–O": 4}, "its_ligands": "It had 1 of its 1 ligand already.", "atoms_tried": 9, "largest_move_of_the_rest_Å": 0.39}], "from_the_starting_surface": [{"leaves_as": "Cu(g)", "its_unpaired_electrons_in_r²SCAN+rVV10": 1, "energy_eV": {"r²SCAN+rVV10": 4.51, "RPBE": 3.31, "rev-vdW-DF2": 3.91}, "methods_on_the_sign": "they agree", "bonds_cut": {"Cu–Cu": 7}, "atoms_tried": 3, "largest_move_of_the_rest_Å": 0.06}]}, "the_modified_layer": {"about": "All in r²SCAN+rVV10, as means over each group. For the surface's own atoms, two numbers are the values before and after the modification. Bonds are judged by distance. A back bond joins two of the starting surface's atoms, other than H and terminal groups, and counts as broken once it's 25% longer or another atom has gone into it. ICOHP (more negative for a stronger covalent bond, and not a bond energy) and the bond order ICOBI come from our DFT code's own, still provisional projection, and compare only between bonds of the same elements. Bader's charges are left out where their basins are in doubt. Löwdin's depend on the projection, and show only trends.", "added_atoms": [{"atoms": "4 O, bonded to 4 Cu", "height_over_those_Å": 0.87, "Bader_charge_e": -1.1, "Löwdin_charge_e": -1.04, "O–Cu": {"length_Å": 1.916, "range_Å": [1.79, 2.15], "ICOHP_eV": -2.3, "ICOBI": 0.28}}], "lowest_and_highest_added_atom_over_the_starting_top_Å": [0.43, 1.55], "mean_distance_to_the_nearest_like_added_atom_Å": {"O": 3.56}, "the_surface's_atoms": [{"atoms": "8 Cu, bonded to 1 O of the added atoms", "rise_Å": -0.01, "Bader_charge_e": [-0.01, 0.21], "change_of_Löwdin_charge_e": 0.17, "back_bonds_an_atom": {"before": 9.0, "kept": 8.5, "broken": 0.5, "new": {"Cu": 0.8}}, "kept_back_bonds": {"to": "Cu", "length_Å": [2.498, 2.53], "ICOHP_eV": [-0.87, -0.79], "ICOBI": [0.123, 0.112]}}, {"atoms": "4 Cu, bonded to 2 O of the added atoms", "rise_Å": 0.83, "Bader_charge_e": [0.0, 0.67], "change_of_Löwdin_charge_e": 0.57, "back_bonds_an_atom": {"before": 7.0, "kept": 3.5, "broken": 3.5, "new": {"Cu": 2.0}}, "kept_back_bonds": {"to": "Cu", "length_Å": [2.474, 2.619], "ICOHP_eV": [-0.93, -0.47], "ICOBI": [0.142, 0.069]}}], "broken_back_bonds_in_the_cell": 12}, "levels_eV": {"work_function_before_and_after": {"r²SCAN+rVV10": [4.54, 4.75], "RPBE": [4.3, 4.46], "rev-vdW-DF2": [4.73, 4.93]}, "its_change": {"r²SCAN+rVV10": 0.2, "RPBE": 0.17, "rev-vdW-DF2": 0.21}}, "other_structures": {"others_that_r²SCAN+rVV10_relaxed_to_within_0.01_to_0.2_eV_a_cell": 0, "some_with_other_sites_or_bonds (which needn't be the next lowest)": [{"r²SCAN+rVV10_energy_above_this_one_eV_a_cell": 1.18, "added_atoms": "2 O bonded to 3 Cu; 2 O bonded to 4 Cu. Broken bonds of the surface's own: 0."}]}, "structure": {"about": "Relaxed in r²SCAN+rVV10, in Cartesian Å, and without its 32 deepest atoms.", "cell": [[10.07, 0.0, 0.0], [0.0, 7.121, 0.0], [0.0, 0.0, 28.0]], "added": ["O 1.42 3.56 12.28", "O 1.43 7.12 12.28", "O 7.38 1.78 11.16", "O 7.38 5.34 11.16"], "others": ["Cu 1.44 5.34 12.10", "Cu 1.44 1.78 12.10", "Cu 7.64 7.12 11.01", "Cu 7.64 3.56 11.01", "Cu 0.10 0.00 10.76", "Cu 0.10 3.56 10.76", "Cu 2.66 3.56 10.68", "Cu 2.66 7.12 10.68", "Cu 8.86 5.34 9.60", "Cu 8.86 1.78 9.60", "Cu 6.25 1.78 9.57", "Cu 6.25 5.34 9.57", "Cu 1.31 5.34 9.49", "Cu 1.31 1.78 9.49", "Cu 3.80 1.78 9.46", "Cu 3.80 5.34 9.46", "Cu 7.56 3.56 8.32", "Cu 7.56 0.00 8.32", "Cu 5.04 7.12 8.32", "Cu 5.04 3.56 8.32", "Cu 10.07 7.12 8.28", "Cu 10.07 3.56 8.28", "Cu 2.54 3.56 8.24", "Cu 2.54 7.12 8.24", "Cu 6.29 1.78 7.07", "Cu 6.29 5.34 7.07", "Cu 8.81 1.78 7.05", "Cu 8.81 5.34 7.05", "Cu 1.26 5.34 7.01", "Cu 1.26 1.78 7.01", "Cu 3.79 1.78 6.99", "Cu 3.79 5.34 6.99"]}, "run_times": ["r²SCAN+rVV10 relaxation of the starting surface in our DFT code, with other functionals' single points (64 atoms): 1,625 s on 16 vCPUs (AMD EPYC).", "r²SCAN+rVV10 relaxations of a gas in our DFT code, with other functionals' single points, 6 runs (1 to 3 atoms): 29 to 800 s each on 8 vCPUs (AMD EPYC).", "relaxations with the treatment undone, on the learned potential PET-MAD-S (1.6): 21 s on 32 vCPUs (Intel Xeon).", "r²SCAN+rVV10 relaxations of the surfaces that products leave behind, in our DFT code, with other functionals' single points, 2 runs (63 to 67 atoms): 877 to 1,373 s each on 32 vCPUs (AMD EPYC).", "basin hopping on the learned potentials PET-MAD-XS and PET-MAD-S (1.6), 2 runs (68 atoms): 515 to 602 s each on 16 vCPUs (AMD EPYC, Intel Xeon).", "random changes to structures, with no calculation: 4 s on 4 vCPUs (AMD EPYC).", "relaxations with a learned potential, and not DFT, 3 runs (68 atoms): 1 to 29 s each on one shared H100.", "r²SCAN+rVV10 relaxations of a coverage's candidates in our DFT code, with other functionals' single points, 2 runs (68 atoms): 2,513 to 3,207 s each on 32 vCPUs (Intel Xeon)."]}